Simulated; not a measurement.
{"formula": "La2YRh9", "space_group": "R-3m", "property": "electric field gradients and quadrupole couplings", "method": {"name": "r²SCAN", "program": "dft", "known_error": "In our tests on 74 crystals, 83 quadrupole couplings of various elements lay typically 10% from the measured ones, and within 25% four times in five, though small ones can be far off."}, "notes": ["The gradients are for atoms at rest. Vzz is the tensor's principal value of largest size. A coupling is the size of eQVzz/h, for the isotope's tabulated quadrupole moment Q (Stone, IAEA, INDC(NDS)-0833, 2021). A site's number counts its element's sites in the structure's order."], "caution": "Some of these results are doubtful; see the notes after them.", "structure": {"cell": {"a": 5.266, "c": 26.661}, "sites": [["La", "6c", 0, 0, 0.1383], ["Y", "3a", 0, 0, 0], ["Rh", "3b", 0, 0, 0.5], ["Rh", "6c", 0, 0, 0.3324], ["Rh", "18h", 0.1659, 0.8341, 0.4131]], "relaxed_in": "r²SCAN", "starting_structure": "a calculated one from the Alexandria database"}, "values": {"sites": {"La": {"Vzz_1e21_V_per_m2": -1.57, "asymmetry": 0.0, "Vzz_axis": "along c", "isotope": "139La", "quadrupole_coupling_size_MHz": 7.83, "highest_NQR_line_MHz": 1.68}, "Y": {"Vzz_1e21_V_per_m2": 8.73, "asymmetry": 0.0}, "Rh1": {"Vzz_1e21_V_per_m2": -7.91, "asymmetry": 0.0}, "Rh2": {"Vzz_1e21_V_per_m2": 3.02, "asymmetry": 0.0}, "Rh3": {"Vzz_1e21_V_per_m2": -3.22, "asymmetry": 0.07}}}, "ground_state": {"method": "r²SCAN", "program": "dft", "energy_above_hull_meV_per_atom": 32, "magnetic_order": "none"}, "notes_on_the_results": {"notes": ["At Y, Rh1, Rh2 and Rh3, a coarser mesh of k-points may change the gradient by up to a quarter, or by 0.04 × 10²¹ V/m² where it is small."]}, "run_times": {"this_property": ["r²SCAN single point with electric field gradients (12 atoms, 864 k-points): 13 s on 16 vCPUs (AMD EPYC).", "r²SCAN single point with electric field gradients (12 atoms, 500 k-points): 29 s on 4 vCPUs (AMD EPYC).", "Together these used 5.4 vCPU-minutes."]}}